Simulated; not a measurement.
{"film": "amorphous Ga–Zn oxide (Ga:Zn = 2:1)", "defect": "one N in place of an O", "series": "N atoms in place of O in amorphous Ga–Zn oxide (Ga:Zn = 2:1), from site to site", "method": "Plane-wave PAW DFT in our DFT code, at the one k-point (¼, ¼, ¼) and at the film's own fixed lattice. r²SCAN found the structures, with the middle of a smooth cutoff at 330 eV in the searches and then at 540 eV. HSE06, DD-PBE0 and HISS are single points at those structures, at 510 eV. DD-PBE0 has 1/ε∞ = 0.313 of exact exchange, by the film's calculated ε∞, and HISS is a double range-separated hybrid. An even number of electrons was relaxed without spin, and then tested for a lower magnetic state in r²SCAN, but not in the hybrids. \"HSE06, relaxed\" is no single point, but has each structure converged again in HSE06. At each charge DFT relaxed starting structures about the site. Where a first round of those gave a form of the wanted sort, with an even number of electrons, a learned potential proposed more. The lowest form of that sort was taken, which needn't be the lowest in the cell. Where hops were searched, it then settled, step by step, into any lower minimum that it reaches with its charge kept, either over less than 0.2 eV or, if that minimum is no hop away, by a way no higher than its lowest hop. The film wasn't annealed about it. At −1 it's the ion N³⁻ at the chosen O's site, or within 2.5 Å of it. At 0 that N has one hole, and at +1 it's bonded to a neighbouring O, wherever the two then lie. A lone N with two holes, or one that is bonded to several O, wasn't searched. A single hole counts as trapped if two atoms have at least 0.45 of its spin in r²SCAN, by Hirshfeld's moments. r²SCAN tends to spread a hole, and to distort the film too little about it. It may find none where a hybrid would, and the hybrids' single points may bind one too weakly. That, or a missed form, would make the correlation energy U too low. A formation energy has the Fermi level at the same method's conduction edge, counts N from ½N₂ and O from ½O₂ at rest, and has Kumagai and Oba's correction for a charge's images. A level (q/q′) is the Fermi level at which those charges' lowest forms tie. Unless they say otherwise, levels are counted from the same method's conduction edge in the perfect cell, with its atoms at rest, so a positive one is in the band. The valence edge is that cell's highest filled level, and a level under it means that the holes would rather be in the band. Two charges' forms may lie at different places, and what is calculated from both then includes the energy of that move. The edges are from a 2×2×2 mesh through Γ. Electrons that spread over more than a quarter of the atoms are the band's, and give no value. Atoms' charges and spins, lengths and harmonic wavenumbers are r²SCAN's, the last with all but the defect's own atoms held. A free energy adds the ideal gases, those atoms' modes and an O₂'s spin states, less the chosen O's three modes for each O of the film that those atoms include or replace, and no other change in the film's vibrations or edges. To see whether the glass itself had relaxed, each of r²SCAN's forms was undone and relaxed, which can miss a gain. A form one hop away wasn't, and may include one. It's the end of a hop that was recorded, and others may end lower. In, Ga and Zn count as bonded to O, F or N within 2.65, 2.35 and 2.5 Å, and to Cl within 0.35 more. Two anions are bonded within 2.1 Å, or 2.3 with Cl. A metal's count of O leaves out an added O₂. Its bond to O is broken or made if it passes that length by 0.15 Å on both sides. Coordinates are in Å from the middle of the defect's anions, or from the O that has most of a lone hole, as are a form's distances to the chosen site and to other forms. The film's change leaves out any atom that is added or taken out, with its bonds.", "film's_making": "The film is modelled by 8 cubic, periodic and stoichiometric cells of 168 atoms, with no surface and no hydrogen of their own. A learned potential cooled each from a melt, at 10 K/ps from 1,900 to 700 K, at no pressure. r²SCAN relaxed the cells to zero pressure, though a cube keeps a shear stress of about 1 GPa, and aged them: it put a vacancy (neutral, and +2) or a proton at each O, or a hydride beside each metal atom, relaxed, undid that and relaxed again, and kept any form that was over 0.04 eV lower with no O–O or metal–metal bond. A wider search can still find lower ones. A sputtered or ALD film isn't made so, and its structure may differ.", "known_errors": "At 30 sites of ten such defects in three compositions, r²SCAN's search was repeated with up to twice the starts and other random shakes. Of their 55 forms, 51 kept their energy within 0.05 eV. The other four differed by 0.3 to 0.5 eV (20 to 35% of r²SCAN's mean gap), two each way, so a search can miss a lower form. In cells four times as large, relaxed again in r²SCAN at the lower cutoff and with no new search, 55 formation energies moved by 0.13 eV, and 39 levels by 0.12 (root mean squares; both about 9% of that gap). Those of charged added O, of two holes and of two trapped electrons moved by up to 0.5. At the same structures, 16 r²SCAN levels differed in VASP by 0.04 eV, and 47 formation energies by 0.08 (root mean squares; 3 and 6% of that gap). From each method's conduction edge, 27 two-electron levels of added O, and of N, F or Cl in an O's place, lay on average 0.60 eV higher in r²SCAN than in the RPA with G₀W₀'s edge, and 0.42 higher in HSE06 (20 and 14% of G₀W₀'s gap). DD-PBE0's and HISS's differed from the RPA's by 2 and 4% of it (root mean squares).", "lab_check": "No energy or level of this defect in an amorphous film was compared with a measurement, so those and their trends with composition are unchecked. In crystals, the enthalpies of making Zn₃N₂, GaN and InN from their metals' oxides and N₂, with O₂ given off, were compared with measured ones, at 298 K and with r²SCAN's harmonic modes. HSE06's were 8% too low (0.39 eV for each N; a root mean square), which misses our bar of 0.2 eV, DD-PBE0's 8%, r²SCAN's 6% and HISS's 3%. HSE06's changes between metals were off by 22% of the measured changes, within our bar of 50%. In crystalline ZnO, the (0/−1) level's depth under the conduction edge was compared with a measured optical threshold. HSE06's was 45% too shallow (0.95 eV), which misses our bar of 0.3 eV, r²SCAN's 72%, DD-PBE0's 30% and HISS's 27%, though a threshold can overstate a level's depth. There HSE06 puts most of the neutral form's hole on N, as is observed. The level's change between oxides is unchecked. HSE06's gap of amorphous InGaZnO₄ is 21% under measured ones, and DD-PBE0's and HISS's are 8 to 9% over.", "cell": {"atoms": "Ga48 Zn24 O96", "side_Å": 12.79, "film's_density_g/cm³": 5.08}, "site": "cell 5, site 118 (Ga2Zn2), an O that was chosen at random, apart from its cell's others", "that_O_in_the_perfect_film": {"its_metals_(and_how_many_O_each_has)": "Ga at 1.85 Å (4 O), Ga at 1.92 Å (5 O), Zn at 2.20 Å (6 O), Zn at 2.24 Å (4 O)", "Bader_charge_e": -1.31, "electron's_potential_energy_over_the_mean_at_O_eV": 0.17, "atoms_within_3.5_Å_of_it_xyz": "O 0.00 0.00 0.00; Ga -0.82 -0.25 1.64; Ga -1.62 -0.42 -0.95; Zn 0.68 2.04 -0.45; Zn 1.86 -0.53 -1.14; O -2.40 0.30 0.82; O 1.35 1.10 -2.03; Zn 0.80 -2.60 0.81; O -0.79 -0.83 -2.63; O 1.37 -2.38 -1.05; O -0.91 -2.10 1.93; O 2.27 1.49 1.36; O 1.85 -1.44 2.01; O -2.23 -2.13 -0.44; O -0.32 0.70 3.09; Ga 0.14 0.60 -3.32; O 0.29 3.15 1.27; Ga 3.09 -0.15 1.51; O -1.08 3.16 -0.94"}, "cell's_gap_eV": {"r²SCAN": 2.04, "HSE06": 3.27, "DD-PBE0": 4.62, "HISS": 4.23, "HSE06, relaxed": 3.29}, "calculated_static_permittivity_in_the_correction": 10.4, "charges": [{"charge": "+1", "starting_structures": "33", "it_is": "N bonded to an O", "bonds": ["O–N at 1.539 Å"], "its_anions": [{"atom": "O", "its_metals_(and_how_many_O_each_has)": "Ga at 1.86 Å (4 O), Ga at 2.26 Å (4 O)", "Bader_charge_e": -0.89}, {"atom": "N", "its_metals_(and_how_many_O_each_has)": "Ga at 1.88 Å (3 O), Ga at 1.89 Å (4 O), Zn at 2.16 Å (4 O)", "Bader_charge_e": -0.9}], "from_the_chosen_site_Å": 1.82, "film's_change": {"furthest_move": "Ga by 0.60 Å", "move_over_0.5_Å": "1 Ga", "bonds_broken": "1 Ga–O", "bonds_made": "1 Ga–O"}, "atoms_within_3.5_Å_xyz": "O -0.63 0.01 0.44; N 0.63 -0.01 -0.44; Ga 1.33 -0.94 1.05; Ga -0.01 -1.05 -1.87; Ga -2.41 0.46 0.11; Zn 1.97 1.55 -1.08; O 1.40 0.14 2.48; O -1.44 0.13 -2.47; O -0.72 -2.61 -1.17; O 0.77 -2.70 1.14; O -0.87 2.68 1.21; Zn 0.23 1.91 2.49; O 0.42 2.78 -1.64; O 1.88 2.73 0.57", "its_own_atoms'_wavenumbers_cm⁻¹": [792, 714, 550, 431, 294, 206], "highest_filled_Kohn–Sham_level,_where_it's_over_the_valence_edge_and_lies_at_the_defect,_from_the_conduction_edge_eV": {"r²SCAN": -1.85, "HSE06": -3.0, "DD-PBE0": -4.33, "HISS": -3.95, "HSE06, relaxed": -2.92}, "formation_energy_eV": {"r²SCAN": 6.18, "HSE06": 6.39, "DD-PBE0": 7.03, "HISS": 7.04, "HSE06, relaxed": 6.4}, "of_which_the_images'_correction_in_r²SCAN_eV": 0.14, "to_add_for_a_free_energy_eV": {"against": "1 bar of N₂ and 0.2 bar of O₂"}}, {"charge": "0", "starting_structures": "8, of which 1 shared their charge with a band, or had no bond to hold it", "its_anions": [{"atom": "N", "its_metals_(and_how_many_O_each_has)": "Ga at 1.89 Å (3 O), Ga at 1.90 Å (4 O), Zn at 2.00 Å (5 O)", "Bader_charge_e": -1.19, "spin": 0.72}], "atoms_with_at_least_0.1_of_the_hole's_spin": [{"atom": "N", "its_metals_(and_how_many_O_each_has)": "Ga at 1.89 Å (3 O), Ga at 1.90 Å (4 O), Zn at 2.00 Å (5 O)", "Bader_charge_e": -1.19, "spin": 0.72, "is_the_defect's_own_atom": true}, {"atom": "O", "its_metals_(and_how_many_O_each_has)": "Ga at 1.78 Å (4 O), Ga at 1.85 Å (3 O), Ga at 2.26 Å (4 O)", "Bader_charge_e": -1.29, "spin": 0.1, "from_the_first_Å": 2.5, "is_the_defect's_own_atom": false}], "from_the_chosen_site_Å": 0.34, "film's_change": {"furthest_move": "Zn by 0.30 Å"}, "atoms_within_3.5_Å_xyz": "N 0.00 0.00 0.00; Ga -0.66 -0.54 1.68; Ga -1.43 -0.74 -1.01; Zn 0.88 1.75 -0.44; O -2.30 -0.07 0.97; O 1.64 0.74 -2.06; Zn 2.31 -0.84 -1.26; O -0.61 -1.16 -2.68; O 2.49 1.22 1.39; O -0.70 -2.41 1.92; Zn 1.02 -2.88 0.83; O -0.14 0.39 3.14; O -0.86 2.92 -0.91; O -2.05 -2.42 -0.44; O 1.62 -2.60 -1.03; O 0.51 2.92 1.33; Ga 0.36 0.27 -3.30; O 2.06 -1.70 2.01; O -2.85 0.34 -1.74", "formation_energy_eV": {"r²SCAN": 4.74, "HSE06": 4.83, "DD-PBE0": 4.85, "HISS": 4.9, "HSE06, relaxed": 4.82}}, {"charge": "−1", "starting_structures": "25", "it_is": "a nitride ion", "its_anions": [{"atom": "N", "its_metals_(and_how_many_O_each_has)": "Ga at 1.86 Å (3 O), Ga at 1.90 Å (4 O), Zn at 2.03 Å (4 O), Zn at 2.05 Å (3 O)", "Bader_charge_e": -1.58}], "from_the_chosen_site_Å": 0.13, "film's_change": {"furthest_move": "O by 0.22 Å"}, "atoms_within_3.5_Å_xyz": "N 0.00 0.00 0.00; Ga -0.82 -0.26 1.65; Ga -1.60 -0.49 -0.91; Zn 0.55 1.91 -0.42; Zn 1.71 -0.54 -1.00; O -2.50 0.20 0.99; O 1.38 1.07 -2.15; Zn 0.71 -2.62 0.82; O -0.90 -0.94 -2.66; O 1.31 -2.47 -1.03; O 2.25 1.43 1.51; O -0.97 -2.16 2.00; O 1.82 -1.55 2.07; O -2.30 -2.18 -0.39; O -0.37 0.63 3.17; Ga 0.07 0.48 -3.30; O 0.23 3.11 1.38; Ga 3.02 -0.24 1.58; O -1.14 3.13 -0.86", "its_own_atoms'_wavenumbers_cm⁻¹": [736, 591, 433], "highest_filled_Kohn–Sham_level,_where_it's_over_the_valence_edge_and_lies_at_the_defect,_from_the_conduction_edge_eV": {"r²SCAN": -1.19, "HSE06": -2.22, "DD-PBE0": -3.48, "HISS": -3.01, "HSE06, relaxed": -2.25}, "formation_energy_eV": {"r²SCAN": 3.72, "HSE06": 3.44, "DD-PBE0": 2.94, "HISS": 3.27, "HSE06, relaxed": 3.42}, "of_which_the_images'_correction_in_r²SCAN_eV": 0.15, "to_add_for_a_free_energy_eV": {"against": "1 bar of N₂ and 0.2 bar of O₂", "100 °C": -0.05}}], "between_the_charges'_forms_in_r²SCAN_Å": {"+1 and 0": 1.6, "+1 and −1": 1.9, "0 and −1": 0.3}, "levels_from_the_conduction_edge_eV": {"(+1/−1)": {"r²SCAN": -1.23, "HSE06": -1.47, "DD-PBE0": -2.04, "HISS": -1.89, "HSE06, relaxed": -1.49}, "(+1/0)": {"r²SCAN": -1.44, "HSE06": -1.57, "DD-PBE0": -2.19, "HISS": -2.14, "HSE06, relaxed": -1.58}, "(0/−1)": {"r²SCAN": -1.02, "HSE06": -1.38, "DD-PBE0": -1.9, "HISS": -1.64, "HSE06, relaxed": -1.4}}, "those_levels_over_the_valence_edge_eV": {"(+1/−1)": {"r²SCAN": 0.81, "HSE06": 1.79, "DD-PBE0": 2.58, "HISS": 2.35, "HSE06, relaxed": 1.8}, "(+1/0)": {"r²SCAN": 0.6, "HSE06": 1.7, "DD-PBE0": 2.43, "HISS": 2.1, "HSE06, relaxed": 1.71}, "(0/−1)": {"r²SCAN": 1.02, "HSE06": 1.89, "DD-PBE0": 2.72, "HISS": 2.6, "HSE06, relaxed": 1.89}}, "correlation_energy_U,_the_second_electron's_level_less_the_first's_eV": {"r²SCAN": 0.42, "HSE06": 0.19, "DD-PBE0": 0.29, "HISS": 0.5, "HSE06, relaxed": 0.18}, "stablest_of_these_charges_at_the_conduction_edge,_before_any_hop": {"r²SCAN": "−1", "HSE06": "−1", "DD-PBE0": "−1", "HISS": "−1", "HSE06, relaxed": "−1"}, "those_methods_agree_on_it": true, "note_on_the_runs": "A run of rough relaxations has up to four, with the time of all and the steps of the longest.", "run_times": ["rough r²SCAN relaxations of a search, in our DFT code, 28 runs (168 atoms): 62 to 2,122 s each on 4 vCPUs (AMD EPYC, Intel Xeon).", "relaxations with a learned potential, and not DFT, 2 runs (168 atoms): 5 to 15 s each on one shared H100.", "r²SCAN relaxation and single point, in our DFT code, 4 runs (168 atoms): 166 to 351 s each on 8 vCPUs (AMD EPYC, Intel Xeon).", "single points in HSE06, DD-PBE0, HISS, with the search for lower states, in our DFT code, 4 runs (168 atoms): 38 to 116 s each on one H100.", "HSE06 relaxation and single point, in our DFT code, 4 runs (168 atoms): 22 to 41 s each on one H100.", "r²SCAN force constants by finite differences, in our DFT code, 3 runs (168 atoms): 208 to 417 s each on 8 vCPUs (AMD EPYC, Intel Xeon).", "the molecule N₂ in each method, with its modes, in our DFT code (2 atoms): 212 s on 8 vCPUs (Intel Xeon).", "the molecule O₂ in each method, in our DFT code (2 atoms): 43 s on one H200.", "single points in r²SCAN, HSE06, DD-PBE0, HISS, with the search for lower states, in our DFT code (168 atoms): 124 s on one H100.", "single points in HSE06, with the search for lower states, in our DFT code (168 atoms): 37 s on one H100."]}